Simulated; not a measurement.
{"material": "amorphous SiO₂/largely crystalline HfO₂ with an oxide layer of 50% Ga and 50% Lu", "family": "dipole layers between amorphous silica and largely crystalline hafnia", "design": {"dopant": "Ga", "codopant": "Lu", "share": 50}, "added_cations_1e14_per_cm2": {"Ga": 3.63, "Lu": 3.63}, "method": "Learned potentials made this structure. NEP89 quenched the two films, and PET-MAD relaxed them, and then, with every mass set to 25 u, melted the middle of the stack at 5000 K, held it at 3200 K for 4.5 ps, cooled it to 1400 K in 9 ps and then to 100 K, and relaxed it. r²SCAN at 500 eV (PAW, Γ point, dipole correction) then relaxed it for up to 12 steps, towards 0.12 eV/Å. Atoms tagged 0 stayed where the potentials put them, and those tagged 2 moved as one body. The undoped stacks' and crystalline oxides' values were calculated beforehand in the DFT code, with the same PAW files. A threshold shift is the vacuum step of a blank, which is the same stack with a layer of HfO₂, less this stack's.", "check_against_measurements": "This method missed its check: for six elements, differences between mean shifts were 0.32 V off, where 0.25 was allowed and predicting no change gives 0.44. That supports a large change's direction, and not its size. The other quantities are unchecked. No measured shift was compared for Ga. No measured shift was compared for Lu.", "limits": "There is no silicon channel, gate metal or fixed charge, and the layer was put at the interface by hand. The potentials have no explicit long-range electrostatics. PET-MAD's energies favour large dipoles more than r²SCAN's do, so it probably exaggerates differences between layers. The slab's free faces can set its gap. The melt's height is fixed by an assumed volume for each oxide, which the added thickness mostly repeats.", "note": "This is one small glass. Its step scatters from glass to glass by 0.6 to 1.2 V, depending on the layer, so only the mean of many is a prediction. A state's shares are as the DFT code divides it among the atoms, and another division would give other shares.", "zero_of_the_shifts": "The blank only adds HfO₂ to HfO₂, which should shift nothing, yet its vacuum step lies 0.26 ± 0.05 V from that of the stack with no layer, for an unknown cause. So the zero of these shifts is unsure by about that much, and those from the blank were mostly more negative than the measured ones.", "threshold_shift_of_all_cells_V": {"mean": 0.022, "standard_error": 0.071, "cells": 127, "mean_from_the_stack_with_no_layer": 0.288}, "r2SCAN": {"vacuum_step_hafnia_less_silica_eV": -1.718, "slab_gap_eV": 4.001, "highest_filled_state_shares": {"Si": 0.04, "O": 0.96, "Hf": 0.0, "Ga": 0.0, "Lu": 0.0}, "lowest_empty_state_shares": {"Si": 0.01, "O": 0.45, "Hf": 0.5, "Ga": 0.03, "Lu": 0.01}, "threshold_shift_V": 0.174, "largest_force_left_eV_per_angstrom": 0.118, "dopants": {"Ga": {"effective_coordination_number": 4.03, "oxygen_bond_angstrom": 1.854, "share_of_its_oxygens_on_Si": 0.25, "share_of_its_oxygens_on_Hf": 0.75}, "Lu": {"effective_coordination_number": 5.08, "oxygen_bond_angstrom": 2.172, "share_of_its_oxygens_on_Si": 0.56, "share_of_its_oxygens_on_Hf": 0.44}}, "Si_O_Si_bridges": 43, "oxygens_on_one_Si": 11, "O_O_bonds": 0}, "structure_from_the_learned_potentials": {"cell_angstrom": [10.5, 10.5, 29.0], "elements": "Si O Si Si Si O O O O Si O O Si O O O O O Si O O Si O O Si Si O Si O Si O O O O Si O O Si O Si O O O Si Si O Si Si Si O Si O O O Si O O O O O O O O Si O O O O O Si O O Hf O Hf O O O O O O Hf O O O Hf Hf O Hf O O Hf Hf Hf O O Hf O Hf O O Hf Hf Hf O Hf O O O Hf O O Hf Hf Hf O O O O O O Hf O O Hf O O O O O O O O O O Hf O O Hf Hf O O O O Ga O O Ga Lu O O Ga Lu O Lu O Lu O Ga O O O O O", "tags": "00001001110001000001110011011001110110111000011011000011100110111100100022121212221221212222211121112112212222112212212112211122222111111211111111111111111111111111", "positions_angstrom": [[8.664, 9.329, 6.356], [10.185, 8.838, 6.295], [7.684, 6.596, 6.209], [7.259, 2.282, 8.635], [7.672, 8.744, 11.679], [2.057, 10.131, 6.277], [5.978, 1.662, 7.842], [2.579, 5.524, 11.336], [4.298, 7.109, 12.368], [2.804, 2.365, 9.22], [9.453, 3.037, 5.363], [3.985, 9.291, 7.753], [4.941, 5.082, 6.383], [6.954, 10.158, 11.735], [10.035, 4.465, 7.612], [1.264, 8.725, 8.341], [8.048, 9.364, 7.876], [1.68, 3.224, 8.409], [7.469, 8.053, 8.676], [3.562, 0.279, 12.588], [3.689, 7.298, 9.73], [10.177, 10.053, 12.161], [6.226, 5.941, 5.866], [8.746, 0.332, 5.746], [5.268, 4.371, 9.295], [3.93, 6.307, 10.985], [8.416, 2.32, 7.52], [6.644, 1.188, 11.245], [4.105, 3.289, 9.352], [5.539, 1.998, 6.296], [4.389, 0.881, 6.025], [2.448, 9.584, 10.607], [0.427, 4.962, 10.05], [7.577, 1.412, 9.945], [3.386, 0.126, 7.067], [2.612, 1.616, 10.628], [9.536, 0.947, 12.518], [2.026, 5.938, 6.23], [9.034, 8.84, 12.558], [3.635, 0.271, 10.941], [6.761, 3.744, 9.177], [6.88, 1.986, 5.373], [7.811, 8.13, 5.608], [4.512, 8.522, 9.054], [0.859, 4.606, 8.526], [6.496, 4.448, 16.782], [5.031, 4.026, 16.202], [1.22, 8.806, 6.72], [0.994, 5.933, 11.242], [5.154, 5.306, 10.627], [9.922, 4.499, 5.983], [8.8, 5.603, 5.587], [1.813, 5.718, 7.831], [5.887, 7.891, 8.535], [5.375, 7.596, 13.436], [0.891, 7.442, 10.672], [4.923, 8.959, 14.131], [4.932, 5.23, 7.986], [3.539, 5.602, 5.764], [10.438, 9.807, 10.575], [6.901, 2.161, 12.52], [0.9, 5.006, 5.466], [4.762, 9.708, 10.158], [1.169, 8.886, 9.974], [7.88, 8.081, 10.239], [6.098, 7.145, 17.965], [4.967, 3.49, 6.072], [1.839, 7.519, 5.977], [4.08, 5.408, 16.386], [8.409, 1.913, 5.949], [7.998, 6.759, 7.824], [3.024, 1.074, 8.31], [6.242, 5.233, 22.112], [7.354, 3.483, 21.821], [10.238, 10.346, 19.54], [10.075, 10.48, 21.624], [4.92, 3.474, 14.738], [7.685, 1.734, 23.635], [0.465, 1.713, 20.029], [4.876, 1.73, 23.587], [10.074, 3.476, 21.619], [3.578, 10.48, 23.21], [0.622, 5.185, 19.963], [2.106, 10.479, 21.818], [7.356, 10.485, 21.822], [5.311, 10.117, 16.055], [0.991, 1.73, 22.1], [6.146, 10.447, 17.917], [0.992, 8.73, 22.103], [2.434, 8.731, 23.633], [2.433, 1.733, 23.626], [8.83, 3.48, 23.208], [0.992, 5.229, 22.101], [9.836, 1.529, 16.816], [9.127, 6.062, 18.004], [1.713, 3.507, 18.184], [6.243, 8.734, 22.11], [3.702, 8.602, 19.335], [7.374, 8.886, 18.242], [8.765, 2.785, 15.691], [4.826, 10.483, 21.627], [10.303, 6.944, 19.361], [8.482, 4.554, 16.818], [8.83, 10.482, 23.21], [7.687, 5.231, 23.637], [2.608, 1.74, 17.438], [10.128, 1.731, 23.58], [4.877, 5.232, 23.586], [2.104, 6.98, 21.819], [6.24, 1.733, 22.111], [4.353, 3.057, 17.371], [4.002, 8.354, 16.48], [3.579, 6.979, 23.211], [3.576, 3.48, 23.21], [4.783, 0.105, 19.473], [10.073, 6.979, 21.62], [4.876, 8.73, 23.583], [0.946, 8.718, 19.884], [2.433, 5.23, 23.632], [1.178, 0.153, 18.104], [3.464, 1.794, 19.471], [8.832, 6.98, 23.211], [7.686, 8.736, 23.637], [7.077, 8.692, 16.17], [4.872, 6.883, 19.564], [1.141, 1.865, 16.145], [4.825, 6.981, 21.627], [10.128, 5.228, 23.576], [4.825, 3.48, 21.628], [2.105, 3.482, 21.815], [10.128, 8.726, 23.579], [5.955, 5.125, 20.026], [8.966, 8.514, 19.4], [1.419, 7.04, 17.982], [8.878, 0.202, 18.12], [2.333, 8.929, 17.838], [8.788, 5.518, 15.064], [7.354, 6.984, 21.827], [4.752, 3.432, 19.545], [2.224, 5.268, 17.412], [3.727, 0.046, 17.663], [6.172, 8.824, 19.963], [9.447, 3.215, 18.112], [1.648, 9.218, 15.905], [0.197, 3.445, 19.477], [5.051, 1.406, 11.121], [6.851, 7.719, 12.696], [5.162, 6.959, 16.37], [8.242, 1.528, 14.046], [0.297, 5.753, 12.685], [0.855, 9.674, 13.257], [0.107, 9.388, 14.989], [4.918, 1.754, 13.549], [5.958, 1.829, 19.95], [2.867, 9.663, 14.157], [3.764, 0.74, 15.264], [8.012, 7.499, 14.67], [3.631, 5.388, 19.035], [0.1, 5.92, 14.497], [1.199, 5.242, 15.74], [6.388, 0.765, 14.835], [9.379, 0.147, 15.364], [10.058, 7.678, 14.925], [5.856, 6.625, 14.668]]}, "structure_after_r2SCAN": {"cell_angstrom": [10.5, 10.5, 29.0], "elements": "Si O Si Si Si O O O O Si O O Si O O O O O Si O O Si O O Si Si O Si O Si O O O O Si O O Si O Si O O O Si Si O Si Si Si O Si O O O Si O O O O O O O O Si O O O O O Si O O Hf O Hf O O O O O O Hf O O O Hf Hf O Hf O O Hf Hf Hf O O Hf O Hf O O Hf Hf Hf O Hf O O O Hf O O Hf Hf Hf O O O O O O Hf O O Hf O O O O O O O O O O Hf O O Hf Hf O O O O Ga O O Ga Lu O O Ga Lu O Lu O Lu O Ga O O O O O", "tags": "00001001110001000001110011011001110110111000011011000011100110111100100022121212221221212222211121112112212222112212212112211122222111111211111111111111111111111111", "positions_angstrom": [[8.664, 9.329, 6.356], [10.185, 8.838, 6.295], [7.684, 6.596, 6.209], [7.259, 2.282, 8.635], [7.745, 8.664, 11.641], [2.057, 10.131, 6.277], [5.978, 1.662, 7.842], [2.625, 5.413, 11.266], [4.276, 7.046, 12.362], [2.811, 2.367, 9.221], [9.453, 3.037, 5.363], [3.985, 9.291, 7.753], [4.941, 5.082, 6.383], [7.036, 10.08, 11.709], [10.035, 4.465, 7.612], [1.264, 8.725, 8.341], [8.048, 9.364, 7.876], [1.68, 3.224, 8.409], [7.469, 8.053, 8.676], [3.582, 0.191, 12.57], [3.689, 7.294, 9.728], [10.287, 9.878, 12.17], [6.226, 5.941, 5.866], [8.746, 0.332, 5.746], [5.284, 4.363, 9.283], [3.94, 6.266, 10.949], [8.416, 2.32, 7.52], [6.712, 1.118, 11.221], [4.125, 3.276, 9.359], [5.539, 1.998, 6.296], [4.389, 0.881, 6.025], [2.458, 9.587, 10.568], [0.406, 4.932, 10.046], [7.609, 1.37, 9.908], [3.386, 0.126, 7.067], [2.658, 1.612, 10.635], [9.75, 0.812, 12.51], [2.026, 5.938, 6.23], [9.076, 8.716, 12.583], [3.653, 0.252, 10.929], [6.777, 3.737, 9.187], [6.88, 1.986, 5.373], [7.811, 8.13, 5.608], [4.512, 8.522, 9.054], [0.859, 4.606, 8.526], [6.719, 4.096, 16.689], [5.25, 3.719, 16.108], [1.22, 8.806, 6.72], [1.045, 5.854, 11.228], [5.204, 5.32, 10.6], [9.922, 4.499, 5.983], [8.8, 5.603, 5.587], [1.813, 5.718, 7.831], [5.887, 7.891, 8.535], [5.492, 7.415, 13.331], [1.001, 7.373, 10.68], [5.128, 8.8, 14.036], [4.932, 5.23, 7.986], [3.539, 5.602, 5.764], [10.438, 9.66, 10.571], [7.033, 2.037, 12.512], [0.9, 5.006, 5.466], [4.78, 9.692, 10.16], [1.209, 8.821, 9.964], [7.979, 8.041, 10.197], [6.392, 6.753, 17.787], [4.967, 3.49, 6.072], [1.839, 7.519, 5.977], [4.309, 5.095, 16.309], [8.409, 1.913, 5.949], [7.998, 6.759, 7.824], [3.024, 1.074, 8.31], [6.603, 4.807, 21.95], [7.715, 3.057, 21.66], [10.575, 9.937, 19.382], [10.436, 10.055, 21.462], [5.092, 3.28, 14.611], [8.046, 1.308, 23.474], [0.789, 1.304, 19.878], [5.237, 1.304, 23.426], [10.435, 3.05, 21.458], [3.939, 10.054, 23.049], [0.978, 4.772, 19.782], [2.467, 10.054, 21.657], [7.716, 10.059, 21.66], [5.547, 9.796, 15.964], [1.351, 1.304, 21.939], [6.464, 10.05, 17.794], [1.353, 8.304, 21.941], [2.795, 8.305, 23.471], [2.794, 1.307, 23.465], [9.191, 3.054, 23.047], [1.353, 4.803, 21.94], [10.049, 1.222, 16.712], [9.397, 5.704, 17.918], [1.994, 3.049, 18.021], [6.604, 8.308, 21.948], [4.04, 8.167, 19.192], [7.692, 8.49, 18.079], [9.004, 2.515, 15.605], [5.187, 10.057, 21.466], [10.626, 6.547, 19.231], [8.7, 4.235, 16.742], [9.19, 10.057, 23.048], [8.047, 4.805, 23.476], [2.895, 1.299, 17.207], [10.489, 1.305, 23.418], [5.237, 4.806, 23.424], [2.465, 6.554, 21.658], [6.601, 1.308, 21.949], [4.605, 2.686, 17.219], [4.24, 7.997, 16.329], [3.94, 6.553, 23.05], [3.937, 3.054, 23.049], [5.106, -0.295, 19.336], [10.434, 6.553, 21.458], [5.237, 8.304, 23.421], [1.278, 8.303, 19.759], [2.794, 4.804, 23.47], [1.528, -0.261, 17.997], [3.812, 1.382, 19.318], [9.193, 6.555, 23.049], [8.047, 8.311, 23.475], [7.292, 8.336, 15.993], [5.202, 6.446, 19.409], [1.348, 1.434, 16.007], [5.186, 6.555, 21.465], [10.489, 4.802, 23.415], [5.186, 3.055, 21.466], [2.466, 3.056, 21.653], [10.489, 8.3, 23.417], [6.302, 4.706, 19.863], [9.318, 8.139, 19.202], [1.718, 6.646, 17.855], [9.179, -0.149, 18.017], [2.647, 8.515, 17.715], [8.961, 5.223, 15.0], [7.715, 6.558, 21.665], [5.072, 3.004, 19.384], [2.476, 4.848, 17.339], [4.042, -0.367, 17.557], [6.54, 8.385, 19.806], [9.696, 2.882, 18.015], [1.864, 8.868, 15.801], [0.501, 3.031, 19.337], [5.116, 1.348, 11.146], [6.914, 7.547, 12.52], [5.416, 6.627, 16.221], [8.386, 1.304, 13.988], [0.385, 5.664, 12.68], [0.972, 9.39, 13.202], [0.281, 9.098, 14.961], [5.049, 1.53, 13.531], [6.304, 1.412, 19.795], [3.026, 9.402, 14.054], [3.922, 0.477, 15.262], [8.205, 7.186, 14.45], [3.933, 4.96, 18.928], [0.281, 5.648, 14.511], [1.395, 4.878, 15.684], [6.546, 0.546, 14.802], [9.527, -0.142, 15.27], [10.211, 7.396, 14.951], [6.003, 6.366, 14.475]]}, "run_times": ["melt and quench of 2 cells with the learned potential PET-MAD, 64 runs (164 atoms): 2,019 to 6,539 s each on 4 vCPUs (AMD EPYC, Intel Xeon).", "r²SCAN relaxation, 128 runs (164 atoms): 152 to 1,283 s each on 16 vCPUs (AMD EPYC, Intel Xeon).", "HSE06 single point, 3 runs (164 atoms): 629 to 732 s each on 16 vCPUs (AMD EPYC)."]}